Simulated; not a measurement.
{"formula": "Ra2CeIrO6", "space_group": "Fm-3m", "property": "band gap", "method": {"name": "HSE06, without phonons or spin–orbit coupling", "program": "dft", "known_error": "In our one test on a magnet of a 4d or 5d metal HSE06's gap was about 2 eV wider than the measured one, and in 44 magnetic insulators of 3d metals it missed by 0.7 eV on average."}, "notes": ["The least direct gap is taken within one spin.", "HSE06's band edges were sought on its k-mesh, at points where the ground state's bands lie at or near their edges, and where its own levels pointed to a narrower gap. So a place that symmetry doesn't fix is usually taken from those bands, and is only rough.", "HSE06 with spin–orbit coupling isn't set up here for magnets.", "Spin–orbit coupling, which is left out, may change this gap.", "An atomic sphere holds only a third to three quarters of a 4d or 5d ion's spin.", "Coordinates of k are in the reciprocal axes of the conventional cell.", "The remaining notes are on the crystal's structure and ground state.", "Nearly all the compounds of Ra from which the hull is built are copies of like elements' compounds, so a missing competing phase is likelier than usual.", "r²SCAN leaves the 4f electron of trivalent Ce at the Fermi level, which can make an insulator a metal. A partly filled 4f shell has several states in r²SCAN, and a calculation can end in one that is up to 0.1 eV per atom above the lowest.", "Without a U, r²SCAN can turn an insulating oxide or halide with moments into a metal.", "The magnetic orders were compared without spin–orbit coupling, which is strong on Ir, and can change which is lowest.", "r²SCAN can give a metal moments that are too large, or that the real one lacks, and can choose the wrong order."], "caution": "Some of these results are doubtful; see the notes after them.", "values": {"band_gap_eV": 0.64, "gap_type": "indirect", "valence_top_at": "X", "conduction_bottom_at": "Γ", "least_direct_gap_eV": 1.36, "least_direct_gap_at": "near k = (0.59, 0.11, 0.11)", "band_gap_with_spin_orbit_eV": null, "sizes_of_the_largest_moments_within_atomic_spheres_μB": {"Ir": 0.52}}, "structure": {"cell": {"a": 8.514}, "sites": [["Ra", "8c", 0.25, 0.25, 0.25], ["Ce", "4a", 0, 0, 0], ["Ir", "4b", 0.5, 0.5, 0.5], ["O", "24e", 0.2635, 0, 0]], "relaxed_in": "r²SCAN", "starting_structure": "a guess, made by putting other elements into another crystal's structure, with its cell estimated from like compounds, by learned potentials and a fit to DFT's volumes"}, "ground_state": {"method": "r²SCAN", "program": "dft", "energy_above_hull_meV_per_atom": 0, "band_gap_eV": 0.0, "band_gap_with_spin_orbit_eV": 0.0, "magnetic_order": "ferromagnetic"}, "notes_on_the_results": {"notes": ["Both edges belong to the minority spin.", "HSE06's state is the lower of two that were found with the d or f orbitals filled differently, by 26 meV per atom.", "HSE06 can hold up moments and open a false gap in a compound of a 4d or 5d metal that is really a metal, as many ruthenates and molybdates are.", "The structure was relaxed as a metal's, since r²SCAN leaves it no gap.", "The remaining notes are on the crystal's structure and ground state.", "The Ir ions lie on a symmetry axis and, by a rough count from the net moment, may have their d level partly filled. Uniform strains that split it led to no clearly lower state, but no run started from a Jahn–Teller distortion that alternates from ion to ion. So r²SCAN could have missed a gap that needs such a distortion, or an order of the orbitals or charges.", "Spin–orbit coupling takes the ground state's largest spin moment from 0.48 to 0.23 μB."]}, "run_times": {"this_property": ["HSE06 single point with band energies, 4 runs (10 atoms, 5×5×5 k-mesh, spin-polarised): from 8.9 min (bands at 5 k-points) to 20 min (bands at 14 k-points) on 32 vCPUs (Intel Xeon), summing to 57 min.", "PBEsol+U single point, 4 runs (10 atoms, 16 k-points, spin-polarised): 8 to 10 s each on 4 vCPUs (Intel Xeon), summing to 36 s.", "PBEsol+U search for the lowest filling of the orbitals (10 atoms, 16 k-points, spin-polarised, light settings): 43 s on 4 vCPUs (Intel Xeon).", "Together these used 30 vCPU-hours."]}}